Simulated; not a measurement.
{"formula": "Sr2Ag3Au2", "space_group": "C2/m", "property": "plasma frequency and Fermi velocity", "method": {"name": "r²SCAN", "program": "The DFT code and BoltzTraP2 26.3.1", "known_error": "In our tests on 28 metals, its plasma frequencies missed the measured ones by 13% in the median and were mostly too high, most of all in the magnets Fe and FeSn, at 1.7 and 2.6 times the measured."}, "notes": ["BoltzTraP2 interpolated the bands from 896 irreducible k-points. The sums over the Fermi surface are at 300 K, without spin–orbit coupling. The plasma frequency is Drude's, unscreened. All electrons are taken to have one mean free path λ, which isn't calculated. Correlations that make electrons heavier are left out."], "values": {"plasma_frequency_eV": 4.74, "rms_fermi_velocity_1e5_m_per_s": 8.11, "resistivity_times_mean_free_path_1e-16_ohm_m2": 18.4, "lowest_plasma_frequency_eV": 3.68, "highest_plasma_frequency_eV": 5.35, "resistivity_times_mean_free_path_along_best_axis_1e-16_ohm_m2": 15.2, "resistivity_times_mean_free_path_along_worst_axis_1e-16_ohm_m2": 27.8}, "structure": {"cell": {"a": 10.669, "b": 4.626, "c": 7.171, "beta": 109.7}, "sites": [["Sr", "4i", 0.3595, 0, 0.232], ["Ag", "2a", 0, 0, 0], ["Ag", "4i", 0.1092, 0, 0.4272], ["Au", "4i", 0.3482, 0, 0.7771]], "relaxed_in": "r²SCAN", "starting_structure": "a calculated one from the Alexandria database"}, "ground_state": {"method": "r²SCAN", "program": "dft", "energy_above_hull_meV_per_atom": 37, "magnetic_order": "none"}, "notes_on_the_results": {"notes": ["The plasma frequency is 5.35 eV at 20° from the normal to the ab plane, 5.02 along b and 3.68 at 7° from [10−1], with a root mean square of 4.74. On their own k-mesh, these sums have 0.31 states per eV and atom at the Fermi level.", "The resistivity times λ is 15.2 × 10⁻¹⁶ Ω m² at 20° from the normal to the ab plane, 16.3 along b and 27.8 at 20° from a, with a harmonic mean of 18.4."]}, "run_times": {"this_property": ["r²SCAN single point with band energies, 5 runs (7 atoms, 288 k-points): from 12 s (bands at 134 k-points) to 20 s (bands at 896 k-points) on 16 vCPUs (AMD EPYC), summing to 85 s.", "BoltzTraP2, band interpolation and Boltzmann transport, 3 runs (7 atoms): from 8 s (3 bands, 134 irreducible k-points) to 8 s (4 bands, 896 irreducible k-points) on 4 vCPUs (AMD EPYC), summing to 24 s.", "Together these used 24 vCPU-minutes."]}}